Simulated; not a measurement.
{"series": "elimination from an adsorbed fragment, as the face changes (reaction: GeH₃* → GeH* + H₂(g); crystal: Ge; cover of the other sites: H)", "what_changes": "the face", "about": "These values are gathered from the members' own records, and the series may have further members that aren't given here. A pair of members is compared in the methods that have both. The methods disagree on it if two put it in opposite orders, each by more than any stated margin, and it's otherwise too close to tell if one is within that margin. Signs are counted likewise. A percentage is null where the mean size is within the margin. Agreement between methods doesn't show that they're right.", "quantities": [{"quantity": "the barrier from the lowest earlier minimum on the surface to the saddle, in eV", "methods_and_checks": [{"for": ["(001)-2×1, at the two atoms of one dimer (Ge–GeH₃ and Ge–H)"], "about": "Plane-wave PAW DFT on slabs in the DFT code, with no zero-point terms. A learned potential proposed the structures, r²SCAN+rVV10 converged them, and any other method is a single point on those. This sort of step hasn't been checked against measurements. Where 17 of our saddles' energies from the gas were set against experiments, mostly for small molecules on silicon and metals, r²SCAN+rVV10 was off by 0.38 eV on average (70% of their mean size), and too low in 16. On the same structures the error was 0.30 eV (55%) in rev-vdW-DF2, 0.28 eV (51%) in RPBE. RPBE has no dispersion term, so can put a state that dispersion binds, as it does a large adsorbed molecule, far too high. The methods' agreement is therefore also counted without it."}, {"for": ["(110), at two bonded surface atoms (Ge–GeH₃ and Ge–H)"], "about": "Plane-wave PAW DFT on slabs in the DFT code, with no zero-point terms. A learned potential proposed the structures, r²SCAN+rVV10 converged them, and any other method is a single point on those. This sort of step hasn't been checked against measurements. Where 17 of our saddles' energies from the gas were set against experiments, mostly for small molecules on silicon and metals, r²SCAN+rVV10 was off by 0.38 eV on average (70% of their mean size), and too low in 16. On the same structures the error was 0.30 eV (55%) in rev-vdW-DF2, 0.28 eV (51%) in RPBE. RPBE has no dispersion term, so can put a state that dispersion binds, as it does a large adsorbed molecule, far too high. The methods' agreement is therefore also counted without it. A value “on a cluster” is a hybrid's on the slab, corrected to the named method on a cluster that is cut from it, and so isn't independent of that hybrid's."}], "members": [{"member": "(001)-2×1, at the two atoms of one dimer (Ge–GeH₃ and Ge–H)", "note": "Its own record lists a doubt.", "r²SCAN+rVV10": 1.74, "HSE06-D3(BJ)": 1.78, "rev-vdW-DF2": 1.56, "RPBE": 1.66, "ωB97M-V": 1.88}, {"member": "(110), at two bonded surface atoms (Ge–GeH₃ and Ge–H)", "note": "Its own record lists a doubt.", "r²SCAN+rVV10": 1.73, "CCSD(T) on a cluster": 1.92, "HSE06-D3(BJ)": 1.77, "rev-vdW-DF2": 1.54, "RPBE": 1.6, "ωB97M-V": 1.88}], "agreement": {"margin": 0.03, "all methods but RPBE and CCSD(T) on a cluster": {"on_each_member's_sign": {"agree": 2, "disagree": 0}, "on_each_pair's_order": {"agree": 0, "disagree": 0, "too_close_to_tell": 1}}, "all methods": {"on_each_member's_sign": {"agree": 2, "disagree": 0}, "on_each_pair's_order": {"agree": 0, "disagree": 0, "too_close_to_tell": 1}}, "HSE06-D3(BJ) against r²SCAN+rVV10": {"on_each_member's_sign": {"agree": 2, "disagree": 0}, "on_each_pair's_order": {"agree": 0, "disagree": 0, "too_close_to_tell": 1}, "mean_difference": 0.04, "mean_absolute_difference_as_percent_of_the_mean_size": 2.3, "mean_absolute_difference_in_changes_between_members_as_percent_of_their_mean_size": null}, "rev-vdW-DF2 against r²SCAN+rVV10": {"on_each_member's_sign": {"agree": 2, "disagree": 0}, "on_each_pair's_order": {"agree": 0, "disagree": 0, "too_close_to_tell": 1}, "mean_difference": -0.185, "mean_absolute_difference_as_percent_of_the_mean_size": 10.7, "mean_absolute_difference_in_changes_between_members_as_percent_of_their_mean_size": null}, "ωB97M-V against r²SCAN+rVV10": {"on_each_member's_sign": {"agree": 2, "disagree": 0}, "on_each_pair's_order": {"agree": 0, "disagree": 0, "too_close_to_tell": 1}, "mean_difference": 0.145, "mean_absolute_difference_as_percent_of_the_mean_size": 8.4, "mean_absolute_difference_in_changes_between_members_as_percent_of_their_mean_size": null}, "RPBE against r²SCAN+rVV10": {"on_each_member's_sign": {"agree": 2, "disagree": 0}, "on_each_pair's_order": {"agree": 0, "disagree": 0, "too_close_to_tell": 1}, "mean_difference": -0.105, "mean_absolute_difference_as_percent_of_the_mean_size": 6.1, "mean_absolute_difference_in_changes_between_members_as_percent_of_their_mean_size": null}}}, {"quantity": "the largest rise on the whole way from the reactants to the products, any desorption included, in eV", "methods_and_checks": [{"for": ["(001)-2×1, at the two atoms of one dimer (Ge–GeH₃ and Ge–H)"], "about": "Plane-wave PAW DFT on slabs in the DFT code, with no zero-point terms. A learned potential proposed the structures, r²SCAN+rVV10 converged them, and any other method is a single point on those. This sort of step hasn't been checked against measurements. Where 17 of our saddles' energies from the gas were set against experiments, mostly for small molecules on silicon and metals, r²SCAN+rVV10 was off by 0.38 eV on average (70% of their mean size), and too low in 16. On the same structures the error was 0.30 eV (55%) in rev-vdW-DF2, 0.28 eV (51%) in RPBE. RPBE has no dispersion term, so can put a state that dispersion binds, as it does a large adsorbed molecule, far too high. The methods' agreement is therefore also counted without it."}, {"for": ["(110), at two bonded surface atoms (Ge–GeH₃ and Ge–H)"], "about": "Plane-wave PAW DFT on slabs in the DFT code, with no zero-point terms. A learned potential proposed the structures, r²SCAN+rVV10 converged them, and any other method is a single point on those. This sort of step hasn't been checked against measurements. Where 17 of our saddles' energies from the gas were set against experiments, mostly for small molecules on silicon and metals, r²SCAN+rVV10 was off by 0.38 eV on average (70% of their mean size), and too low in 16. On the same structures the error was 0.30 eV (55%) in rev-vdW-DF2, 0.28 eV (51%) in RPBE. RPBE has no dispersion term, so can put a state that dispersion binds, as it does a large adsorbed molecule, far too high. The methods' agreement is therefore also counted without it. A value “on a cluster” is a hybrid's on the slab, corrected to the named method on a cluster that is cut from it, and so isn't independent of that hybrid's."}], "members": [{"member": "(001)-2×1, at the two atoms of one dimer (Ge–GeH₃ and Ge–H)", "note": "Its own record lists a doubt.", "r²SCAN+rVV10": 1.74, "HSE06-D3(BJ)": 1.78, "rev-vdW-DF2": 1.56, "RPBE": 1.66, "ωB97M-V": 1.88}, {"member": "(110), at two bonded surface atoms (Ge–GeH₃ and Ge–H)", "note": "Its own record lists a doubt.", "r²SCAN+rVV10": 1.73, "CCSD(T) on a cluster": 1.92, "HSE06-D3(BJ)": 1.77, "rev-vdW-DF2": 1.54, "RPBE": 1.6, "ωB97M-V": 1.88}], "agreement": {"margin": 0.03, "all methods but RPBE and CCSD(T) on a cluster": {"on_each_member's_sign": {"agree": 2, "disagree": 0}, "on_each_pair's_order": {"agree": 0, "disagree": 0, "too_close_to_tell": 1}}, "all methods": {"on_each_member's_sign": {"agree": 2, "disagree": 0}, "on_each_pair's_order": {"agree": 0, "disagree": 0, "too_close_to_tell": 1}}, "HSE06-D3(BJ) against r²SCAN+rVV10": {"on_each_member's_sign": {"agree": 2, "disagree": 0}, "on_each_pair's_order": {"agree": 0, "disagree": 0, "too_close_to_tell": 1}, "mean_difference": 0.04, "mean_absolute_difference_as_percent_of_the_mean_size": 2.3, "mean_absolute_difference_in_changes_between_members_as_percent_of_their_mean_size": null}, "rev-vdW-DF2 against r²SCAN+rVV10": {"on_each_member's_sign": {"agree": 2, "disagree": 0}, "on_each_pair's_order": {"agree": 0, "disagree": 0, "too_close_to_tell": 1}, "mean_difference": -0.185, "mean_absolute_difference_as_percent_of_the_mean_size": 10.7, "mean_absolute_difference_in_changes_between_members_as_percent_of_their_mean_size": null}, "ωB97M-V against r²SCAN+rVV10": {"on_each_member's_sign": {"agree": 2, "disagree": 0}, "on_each_pair's_order": {"agree": 0, "disagree": 0, "too_close_to_tell": 1}, "mean_difference": 0.145, "mean_absolute_difference_as_percent_of_the_mean_size": 8.4, "mean_absolute_difference_in_changes_between_members_as_percent_of_their_mean_size": null}, "RPBE against r²SCAN+rVV10": {"on_each_member's_sign": {"agree": 2, "disagree": 0}, "on_each_pair's_order": {"agree": 0, "disagree": 0, "too_close_to_tell": 1}, "mean_difference": -0.105, "mean_absolute_difference_as_percent_of_the_mean_size": 6.1, "mean_absolute_difference_in_changes_between_members_as_percent_of_their_mean_size": null}}}, {"quantity": "the reaction energy, in eV", "methods_and_checks": [{"for": ["(001)-2×1, at the two atoms of one dimer (Ge–GeH₃ and Ge–H)"], "about": "Plane-wave PAW DFT on slabs in the DFT code, with no zero-point terms. A learned potential proposed the structures, r²SCAN+rVV10 converged them, and any other method is a single point on those. This sort of step hasn't been checked against measurements. Where 17 of our saddles' energies from the gas were set against experiments, mostly for small molecules on silicon and metals, r²SCAN+rVV10 was off by 0.38 eV on average (70% of their mean size), and too low in 16. On the same structures the error was 0.30 eV (55%) in rev-vdW-DF2, 0.28 eV (51%) in RPBE. RPBE has no dispersion term, so can put a state that dispersion binds, as it does a large adsorbed molecule, far too high. The methods' agreement is therefore also counted without it."}, {"for": ["(110), at two bonded surface atoms (Ge–GeH₃ and Ge–H)"], "about": "Plane-wave PAW DFT on slabs in the DFT code, with no zero-point terms. A learned potential proposed the structures, r²SCAN+rVV10 converged them, and any other method is a single point on those. This sort of step hasn't been checked against measurements. Where 17 of our saddles' energies from the gas were set against experiments, mostly for small molecules on silicon and metals, r²SCAN+rVV10 was off by 0.38 eV on average (70% of their mean size), and too low in 16. On the same structures the error was 0.30 eV (55%) in rev-vdW-DF2, 0.28 eV (51%) in RPBE. RPBE has no dispersion term, so can put a state that dispersion binds, as it does a large adsorbed molecule, far too high. The methods' agreement is therefore also counted without it. A value “on a cluster” is a hybrid's on the slab, corrected to the named method on a cluster that is cut from it, and so isn't independent of that hybrid's."}], "members": [{"member": "(001)-2×1, at the two atoms of one dimer (Ge–GeH₃ and Ge–H)", "note": "Its own record lists a doubt.", "r²SCAN+rVV10": 1.32, "HSE06-D3(BJ)": 1.31, "rev-vdW-DF2": 1.04, "RPBE": 1.2, "ωB97M-V": 1.35}, {"member": "(110), at two bonded surface atoms (Ge–GeH₃ and Ge–H)", "note": "Its own record lists a doubt.", "r²SCAN+rVV10": 1.23, "HSE06-D3(BJ)": 1.26, "rev-vdW-DF2": 0.85, "RPBE": 0.8, "ωB97M-V": 1.45}], "agreement": {"margin": 0.03, "all methods but RPBE": {"on_each_member's_sign": {"agree": 2, "disagree": 0}, "on_each_pair's_order": {"agree": 0, "disagree": 1}}, "all methods": {"on_each_member's_sign": {"agree": 2, "disagree": 0}, "on_each_pair's_order": {"agree": 0, "disagree": 1}}, "HSE06-D3(BJ) against r²SCAN+rVV10": {"on_each_member's_sign": {"agree": 2, "disagree": 0}, "on_each_pair's_order": {"agree": 1, "disagree": 0}, "mean_difference": 0.01, "mean_absolute_difference_as_percent_of_the_mean_size": 1.6, "mean_absolute_difference_in_changes_between_members_as_percent_of_their_mean_size": 44.4}, "rev-vdW-DF2 against r²SCAN+rVV10": {"on_each_member's_sign": {"agree": 2, "disagree": 0}, "on_each_pair's_order": {"agree": 1, "disagree": 0}, "mean_difference": -0.33, "mean_absolute_difference_as_percent_of_the_mean_size": 25.9, "mean_absolute_difference_in_changes_between_members_as_percent_of_their_mean_size": 111.1}, "ωB97M-V against r²SCAN+rVV10": {"on_each_member's_sign": {"agree": 2, "disagree": 0}, "on_each_pair's_order": {"agree": 0, "disagree": 1}, "mean_difference": 0.125, "mean_absolute_difference_as_percent_of_the_mean_size": 9.8, "mean_absolute_difference_in_changes_between_members_as_percent_of_their_mean_size": 211.1}, "RPBE against r²SCAN+rVV10": {"on_each_member's_sign": {"agree": 2, "disagree": 0}, "on_each_pair's_order": {"agree": 1, "disagree": 0}, "mean_difference": -0.275, "mean_absolute_difference_as_percent_of_the_mean_size": 21.6, "mean_absolute_difference_in_changes_between_members_as_percent_of_their_mean_size": 344.4}}}]}